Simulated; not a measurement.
{"material": "amorphous SiO₂/largely crystalline HfO₂ with an oxide layer of 50% Ca and 50% Mg, at 10.9×10¹⁴ cations/cm²", "family": "thinner and thicker dipole layers between amorphous silica and largely crystalline hafnia", "design": {"dopant": "Ca", "codopant": "Mg", "share": 50, "cations": 12}, "added_cations_1e14_per_cm2": {"Ca": 5.44, "Mg": 5.44}, "method": "Learned potentials made this structure. NEP89 quenched the two films, and PET-MAD relaxed them, and then, with every mass set to 25 u, melted the middle of the stack at 5000 K, held it at 3200 K for 4.5 ps, cooled it to 1400 K in 9 ps and then to 100 K, and relaxed it. r²SCAN at 500 eV (PAW, Γ point, dipole correction) then relaxed it for up to 12 steps, towards 0.12 eV/Å. Atoms tagged 0 stayed where the potentials put them, and those tagged 2 moved as one body. The undoped stacks' and crystalline oxides' values were calculated beforehand in the DFT code, with the same PAW files. A threshold shift is the vacuum step of a blank, which is the same stack with a layer of HfO₂, less this stack's. The blank's layer has as many cations as this one. What HSE06 adds to the blank is taken from a blank with eight. No cell was tested for whether bonds still join the silica to the hafnia.", "check_against_measurements": "At this dose the method failed its check. With La, Al and Y, mean shifts from the blank were 0.37 V off, where predicting no shift gives 0.29, though the three came out in the measured order. From the stack with no layer, which wasn't the check's zero, they were 0.20 V off. The measured values were interpolated or scaled from other doses, and the other elements and quantities are unchecked at this one. No measured shift was compared for Ca. Measured with Mg alone, in other stacks: −0.2 V (Ritzenthaler et al., ICICDT 2015) and −0.5 V (Sato et al., VLSI Symposium 2008), both at unknown doses.", "limits": "There is no silicon channel, gate metal or fixed charge, and the layer was put at the interface by hand. The potentials have no explicit long-range electrostatics. PET-MAD's energies favour large dipoles more than r²SCAN's do, so it probably exaggerates differences between layers. The slab's free faces can set its gap. The melt's height is fixed by an assumed volume for each oxide, which the added thickness mostly repeats.", "note": "This is one small glass. Its step scatters from glass to glass by 0.6 to 1.2 V, depending on the layer, so only the mean of many is a prediction. A state's shares are as the DFT code divides it among the atoms, and another division would give other shares.", "zero_of_the_shifts": "The blank only adds HfO₂ to HfO₂, which should shift nothing, yet its vacuum step lies 0.41 ± 0.05 V from that of the stack with no layer, for an unknown cause. So the zero of these shifts is unsure by about that much, and those from the blank were mostly more negative than the measured ones.", "threshold_shift_of_all_cells_V": {"mean": -1.0, "standard_error": 0.08, "cells": 127, "mean_from_the_stack_with_no_layer": -0.579}, "r2SCAN": {"vacuum_step_hafnia_less_silica_eV": 0.262, "slab_gap_eV": 3.81, "highest_filled_state_shares": {"O": 0.94, "Si": 0.0, "Hf": 0.04, "Ca": 0.01, "Mg": 0.01}, "lowest_empty_state_shares": {"O": 0.67, "Si": 0.24, "Hf": 0.01, "Ca": 0.04, "Mg": 0.05}, "threshold_shift_V": -1.73, "largest_force_left_eV_per_angstrom": 0.06, "dopants": {"Ca": {"effective_coordination_number": 4.94, "oxygen_bond_angstrom": 2.326, "share_of_its_oxygens_on_Si": 0.61, "share_of_its_oxygens_on_Hf": 0.43}, "Mg": {"effective_coordination_number": 4.34, "oxygen_bond_angstrom": 2.027, "share_of_its_oxygens_on_Si": 0.57, "share_of_its_oxygens_on_Hf": 0.39}}, "Si_O_Si_bridges": 41, "oxygens_on_one_Si": 14, "O_O_bonds": 0}, "structure_from_the_learned_potentials": {"cell_angstrom": [10.5, 10.5, 29.0], "elements": "O O Si O O O O O O O Si O O O Si Si O O Si Si O O Si Si O O Si O Si Si O Si Si Si Si Si O Si Si O Si O Si O O O O O Si O O O O O O Si O O O O O O O Si O O Si O O O O O O Hf Hf Hf O O O Hf O O O O O Hf O O O Hf Hf Hf O O O Hf O O O O O Hf O O O O O O O Hf O O O O Hf O Hf O O Hf Hf O O O Hf O O O O O Hf O Hf Hf Hf Hf O Hf O O O Hf O Hf O O O Ca Mg Mg O O O Mg O Ca O Ca O Ca Mg O Mg O Ca O Mg Ca", "tags": "101000101101001011110110100000111000111111111010111100001000001000010111221122212111221111121222212112122121221211111212211122222221111211122221111111111111111111111111", "positions_angstrom": [[8.507, 8.814, 9.926], [10.096, 2.97, 5.95], [1.248, 9.719, 11.206], [10.276, 7.886, 8.073], [8.275, 9.634, 7.43], [0.673, 5.413, 7.191], [8.15, 4.857, 10.296], [6.567, 9.819, 5.285], [1.196, 6.334, 9.618], [2.431, 8.735, 11.514], [7.968, 6.648, 6.299], [4.637, 3.021, 13.298], [10.433, 0.871, 7.494], [6.603, 4.826, 8.291], [6.519, 5.198, 14.995], [10.237, 1.318, 5.94], [2.993, 6.888, 16.518], [8.863, 0.538, 11.565], [7.433, 1.358, 11.151], [2.282, 5.471, 10.446], [8.426, 7.992, 5.443], [3.502, 1.958, 10.911], [5.899, 3.481, 12.497], [3.906, 7.888, 7.849], [3.62, 6.234, 10.877], [9.047, 0.356, 5.315], [1.273, 0.52, 8.325], [5.052, 3.951, 6.469], [8.095, 9.594, 5.817], [8.754, 8.41, 8.381], [5.748, 4.014, 10.91], [4.767, 7.336, 10.664], [3.104, 2.634, 9.55], [2.573, 0.771, 5.785], [4.541, 2.48, 6.92], [5.128, 10.182, 5.95], [10.381, 8.949, 11.729], [0.176, 4.349, 12.326], [8.844, 9.356, 11.432], [7.917, 8.754, 12.579], [6.561, 4.99, 9.898], [5.156, 8.222, 11.886], [3.286, 5.522, 15.679], [2.712, 4.198, 9.587], [1.505, 5.115, 11.807], [2.347, 10.496, 7.221], [7.142, 2.387, 12.372], [4.578, 6.407, 7.7], [8.989, 3.522, 9.829], [10.095, 3.365, 11.037], [6.163, 6.502, 10.32], [7.976, 2.25, 9.878], [7.896, 7.128, 7.868], [5.435, 1.147, 6.632], [3.135, 2.264, 6.124], [9.962, 4.317, 6.912], [6.358, 0.217, 11.056], [4.354, 2.448, 8.526], [2.32, 7.533, 7.61], [6.473, 6.124, 5.942], [8.878, 5.3, 6.189], [1.109, 0.936, 5.104], [4.312, 8.314, 9.379], [0.96, 6.769, 8.085], [9.624, 3.639, 8.359], [4.681, 8.892, 6.835], [5.628, 5.337, 7.092], [1.787, 1.929, 8.908], [3.78, 10.468, 5.026], [1.38, 0.625, 11.984], [0.568, 3.152, 13.324], [1.078, 10.005, 9.565], [5.793, 5.676, 21.964], [7.048, 2.174, 23.545], [8.695, 3.965, 17.52], [5.71, 2.101, 19.602], [8.516, 5.678, 22.15], [5.794, 2.174, 21.963], [5.756, 0.425, 23.92], [3.497, 7.319, 18.43], [5.754, 7.431, 23.919], [1.631, 0.545, 19.718], [9.729, 9.228, 18.243], [9.957, 5.762, 18.091], [0.501, 3.926, 23.911], [9.633, 7.426, 22.438], [1.699, 3.662, 19.39], [10.036, 7.384, 20.243], [6.818, 0.009, 18.863], [3.408, 0.056, 14.88], [8.637, 0.664, 18.252], [7.05, 9.173, 23.545], [9.937, 2.241, 18.042], [3.269, 2.177, 22.159], [5.797, 9.171, 21.962], [9.631, 3.926, 22.437], [0.502, 0.426, 23.912], [7.586, 5.372, 18.686], [8.518, 9.175, 22.151], [5.017, 3.953, 20.325], [6.139, 9.123, 14.835], [4.38, 7.429, 22.449], [1.917, 8.563, 18.595], [8.198, 7.424, 23.968], [2.943, 3.926, 23.971], [4.571, 7.438, 20.322], [5.755, 3.928, 23.92], [9.584, 0.465, 20.238], [8.196, 3.926, 23.964], [1.793, 9.175, 23.545], [4.762, 0.519, 16.257], [0.501, 7.426, 23.912], [10.282, 7.443, 14.912], [9.627, 5.403, 12.871], [5.965, 5.755, 19.816], [4.916, 8.784, 18.067], [0.538, 2.173, 19.816], [0.544, 5.67, 21.955], [4.769, 5.692, 18.288], [1.794, 5.674, 23.544], [7.05, 5.676, 23.545], [9.799, 3.892, 20.35], [4.729, 0.415, 20.36], [7.996, 0.19, 16.438], [9.632, 0.427, 22.439], [3.266, 9.179, 22.159], [2.942, 0.427, 23.974], [3.267, 5.678, 22.158], [0.541, 2.174, 21.957], [8.198, 0.425, 23.966], [4.382, 0.427, 22.45], [9.94, 4.104, 15.941], [6.22, 9.686, 16.692], [0.584, 9.382, 19.798], [5.71, 9.184, 19.888], [4.383, 3.928, 22.448], [2.362, 6.019, 19.385], [0.558, 5.442, 19.8], [7.467, 2.475, 18.554], [0.543, 9.171, 21.957], [8.514, 2.175, 22.151], [1.795, 2.176, 23.543], [2.941, 7.426, 23.972], [8.576, 7.297, 18.586], [7.615, 6.367, 14.777], [2.132, 9.117, 14.922], [2.95, 4.176, 16.549], [0.998, 8.205, 16.558], [3.412, 4.159, 18.588], [1.375, 3.528, 15.234], [4.516, 2.53, 18.218], [2.23, 5.433, 14.466], [2.542, 1.824, 14.787], [3.076, 1.95, 12.81], [7.547, 8.056, 17.107], [7.672, 6.466, 12.394], [7.12, 7.628, 19.923], [4.765, 2.788, 16.034], [4.92, 5.434, 15.278], [1.566, 7.453, 13.45], [10.373, 1.688, 12.257], [7.056, 4.088, 16.06], [5.972, 9.576, 12.976], [4.247, 0.184, 13.119], [8.391, 8.57, 15.005], [6.55, 4.712, 13.358], [9.554, 5.677, 14.867], [4.145, 10.244, 10.906]]}, "structure_after_r2SCAN": {"cell_angstrom": [10.5, 10.5, 29.0], "elements": "O O Si O O O O O O O Si O O O Si Si O O Si Si O O Si Si O O Si O Si Si O Si Si Si Si Si O Si Si O Si O Si O O O O O Si O O O O O O Si O O O O O O O Si O O Si O O O O O O Hf Hf Hf O O O Hf O O O O O Hf O O O Hf Hf Hf O O O Hf O O O O O Hf O O O O O O O Hf O O O O Hf O Hf O O Hf Hf O O O Hf O O O O O Hf O Hf Hf Hf Hf O Hf O O O Hf O Hf O O O Ca Mg Mg O O O Mg O Ca O Ca O Ca Mg O Mg O Ca O Mg Ca", "tags": "101000101101001011110110100000111000111111111010111100001000001000010111221122212111221111121222212112122121221211111212211122222221111211122221111111111111111111111111", "positions_angstrom": [[8.501, 8.832, 9.911], [10.096, 2.97, 5.95], [1.266, 9.712, 11.168], [10.276, 7.886, 8.073], [8.275, 9.634, 7.43], [0.673, 5.413, 7.191], [8.201, 4.913, 10.27], [6.567, 9.819, 5.285], [1.196, 6.338, 9.622], [2.468, 8.747, 11.465], [7.968, 6.648, 6.299], [4.769, 3.112, 13.327], [10.433, 0.871, 7.494], [6.603, 4.826, 8.291], [6.713, 5.328, 14.944], [10.237, 1.318, 5.94], [3.181, 7.014, 16.419], [8.908, 0.568, 11.541], [7.478, 1.396, 11.14], [2.339, 5.481, 10.386], [8.426, 7.992, 5.443], [3.499, 2.083, 10.93], [6.02, 3.558, 12.502], [3.906, 7.888, 7.849], [3.67, 6.267, 10.789], [9.047, 0.356, 5.315], [1.273, 0.52, 8.325], [5.052, 3.951, 6.469], [8.095, 9.594, 5.817], [8.754, 8.41, 8.381], [5.812, 4.069, 10.917], [4.804, 7.394, 10.638], [3.1, 2.678, 9.533], [2.573, 0.771, 5.785], [4.541, 2.48, 6.92], [5.128, 10.182, 5.95], [10.399, 8.944, 11.674], [0.299, 4.341, 12.304], [8.876, 9.394, 11.399], [7.952, 8.79, 12.538], [6.601, 5.045, 9.893], [5.157, 8.295, 11.858], [3.487, 5.644, 15.598], [2.742, 4.251, 9.447], [1.655, 5.013, 11.749], [2.347, 10.496, 7.221], [7.23, 2.432, 12.361], [4.578, 6.407, 7.7], [9.019, 3.55, 9.843], [10.135, 3.378, 11.035], [6.207, 6.565, 10.294], [7.999, 2.287, 9.862], [7.896, 7.128, 7.868], [5.435, 1.147, 6.632], [3.135, 2.264, 6.124], [9.962, 4.317, 6.912], [6.387, 0.277, 11.028], [4.354, 2.448, 8.526], [2.32, 7.533, 7.61], [6.473, 6.124, 5.942], [8.878, 5.3, 6.189], [1.109, 0.936, 5.104], [4.34, 8.36, 9.351], [0.96, 6.769, 8.085], [9.624, 3.639, 8.359], [4.681, 8.892, 6.835], [5.628, 5.337, 7.092], [1.796, 1.924, 8.916], [3.78, 10.468, 5.026], [1.409, 0.617, 11.932], [0.69, 3.156, 13.311], [1.073, 9.983, 9.53], [6.061, 5.87, 21.854], [7.315, 2.368, 23.436], [8.938, 4.126, 17.506], [5.968, 2.282, 19.527], [8.784, 5.872, 22.041], [6.061, 2.368, 21.854], [6.023, 0.619, 23.811], [3.749, 7.493, 18.314], [6.022, 7.624, 23.81], [1.882, 0.731, 19.594], [9.988, 9.395, 18.135], [10.232, 5.993, 17.978], [0.769, 4.12, 23.802], [9.9, 7.62, 22.329], [1.949, 3.841, 19.291], [10.293, 7.576, 20.145], [7.079, 0.176, 18.75], [3.554, 0.199, 14.902], [8.897, 0.814, 18.138], [7.318, 9.366, 23.436], [10.19, 2.394, 17.932], [3.536, 2.371, 22.05], [6.064, 9.365, 21.852], [9.898, 4.12, 22.328], [0.769, 0.619, 23.803], [7.857, 5.554, 18.632], [8.785, 9.369, 22.042], [5.257, 4.151, 20.213], [6.305, 9.224, 14.792], [4.648, 7.623, 22.34], [2.159, 8.715, 18.508], [8.465, 7.618, 23.859], [3.21, 4.12, 23.862], [4.814, 7.628, 20.203], [6.022, 4.122, 23.811], [9.838, 0.645, 20.121], [8.463, 4.12, 23.854], [2.06, 9.369, 23.436], [5.005, 0.703, 16.165], [0.768, 7.62, 23.803], [10.466, 7.564, 14.812], [9.791, 5.444, 12.82], [6.209, 5.956, 19.718], [5.147, 8.978, 17.964], [0.791, 2.358, 19.707], [0.812, 5.864, 21.846], [5.05, 5.89, 18.164], [2.062, 5.868, 23.434], [7.317, 5.87, 23.436], [10.043, 4.09, 20.207], [4.996, 0.604, 20.253], [8.243, 0.343, 16.316], [9.899, 0.621, 22.33], [3.533, 9.372, 22.05], [3.209, 0.62, 23.865], [3.534, 5.872, 22.048], [0.808, 2.368, 21.848], [8.465, 0.618, 23.857], [4.65, 0.621, 22.341], [10.152, 4.256, 15.9], [6.45, 9.866, 16.612], [0.842, 9.572, 19.699], [5.958, 9.37, 19.786], [4.65, 4.122, 22.339], [2.638, 6.174, 19.276], [0.822, 5.64, 19.699], [7.729, 2.64, 18.473], [0.81, 9.365, 21.848], [8.782, 2.369, 22.042], [2.062, 2.369, 23.434], [3.208, 7.62, 23.863], [8.824, 7.486, 18.514], [7.801, 6.489, 14.669], [2.297, 9.247, 14.946], [3.178, 4.312, 16.485], [1.138, 8.265, 16.537], [3.683, 4.348, 18.538], [1.545, 3.638, 15.25], [4.777, 2.705, 18.145], [2.432, 5.531, 14.381], [2.66, 1.935, 14.794], [3.17, 2.092, 12.84], [7.79, 8.216, 17.025], [7.862, 6.502, 12.333], [7.366, 7.818, 19.835], [5.0, 2.948, 15.981], [5.117, 5.593, 15.184], [1.8, 7.586, 13.478], [10.434, 1.691, 12.291], [7.261, 4.254, 16.026], [6.032, 9.616, 12.948], [4.312, 0.272, 13.102], [8.565, 8.682, 14.923], [6.731, 4.778, 13.321], [9.741, 5.8, 14.808], [4.149, 10.333, 10.927]]}, "run_times": ["melt and quench of 2 cells with the learned potential PET-MAD, 64 runs (168 atoms): 3,122 to 6,261 s each on 4 vCPUs (AMD EPYC, Intel Xeon).", "r²SCAN relaxation, 127 runs (168 atoms): 114 to 1,164 s each on 16 vCPUs (AMD EPYC, Intel Xeon).", "HSE06 single point, 4 runs (168 atoms): 612 to 856 s each on 16 vCPUs (AMD EPYC, Intel Xeon)."]}